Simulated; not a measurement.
{"formula": "VFe6Al", "space_group": "P4/mmm", "property": "electric field gradients and quadrupole couplings", "method": {"name": "r²SCAN", "program": "dft", "known_error": "In our tests on 74 crystals, none a known magnet or with a U, 83 quadrupole couplings lay typically 10% from the measured ones, but small ones can be far off, and in four salts with nearly degenerate d orbitals Fe's Mössbauer splittings were mostly 1.6 to 3 times too large."}, "notes": ["The gradients are for atoms at rest. Vzz is the tensor's principal value of largest size. A coupling is the size of eQVzz/h, for the isotope's tabulated quadrupole moment Q (Stone, IAEA, INDC(NDS)-0833, 2021). A site's number counts its element's sites in the structure's order.", "At V, Fe1, Fe2 and Fe3, a coarser mesh of k-points may change the gradient by up to a quarter, or by 0.04 × 10²¹ V/m² where it is small.", "The gradients are those of the magnetic state, whose order, uneven filling of the orbitals or slight distortion can give a site a gradient or an asymmetry that the structure's symmetry forbids. Where it makes a site's atoms differ, the largest is given. An NQR line leaves out the hyperfine field of that order, which would split it.", "The remaining notes are on the crystal's structure and ground state.", "r²SCAN puts the magnetic metals Cr, Fe and Co too low in energy beside many of their compounds, so one that has been made can seem unstable, most of all where that element is among its competing phases.", "r²SCAN can give a metal moments that are too large, or that the real one lacks, and can choose the wrong order."], "caution": "Some of these results are doubtful; see the notes after them.", "values": {"sites": {"V": {"Vzz_1e21_V_per_m2": -0.1, "asymmetry": 0.0, "isotope": "51V", "quadrupole_coupling_size_MHz": 0.125, "highest_NQR_line_MHz": 0.027}, "Fe1": {"Vzz_1e21_V_per_m2": -0.72, "asymmetry": 0.0}, "Fe2": {"Vzz_1e21_V_per_m2": 1.75, "asymmetry": 0.0}, "Fe3": {"Vzz_1e21_V_per_m2": 0.4, "asymmetry": 0.23}, "Al": {"Vzz_1e21_V_per_m2": 0.01}}}, "structure": {"cell": {"a": 4.115, "c": 5.728}, "sites": [["V", "1a", 0, 0, 0], ["Fe", "1b", 0, 0, 0.5], ["Fe", "1c", 0.5, 0.5, 0], ["Fe", "4i", 0, 0.5, 0.245], ["Al", "1d", 0.5, 0.5, 0.5]], "relaxed_in": "r²SCAN", "starting_structure": "a calculated one from the Open Quantum Materials Database"}, "ground_state": {"method": "r²SCAN", "program": "dft", "energy_above_hull_meV_per_atom": 16, "magnetic_order": "ferrimagnetic"}, "notes_on_the_results": {"notes": ["By Löwdin's projections, Al's p orbital along the axis of Vzz holds 0.99 electrons, and the two across it 1.01 each on average. These counts move charge from anions to cations, so they compare only between sites with like neighbours, and to about 0.03 electron. In our tests an imbalance of under 0.2 electron followed the gradient poorly.", "At Al the asymmetry comes out as 0.00, with Vzz along c, and 27Al's coupling and highest NQR line as 0.018 and 0.005 MHz. Only Vzz is given as a value, and it shows only that the gradient is near zero, since in a metal so small a one may be mostly the k-mesh's noise."]}, "run_times": {"this_property": ["r²SCAN single point with electric field gradients, 2 runs (8 atoms, spin-polarised): 39 s (1,936 k-points) and 61 s (3,920 k-points) on 16 vCPUs (AMD EPYC).", "r²SCAN single point (8 atoms, 864 k-points, spin-polarised): 79 s on 4 vCPUs (AMD EPYC).", "Together these used 32 vCPU-minutes."]}}